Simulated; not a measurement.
{"formula": "Ca2V2O7", "space_group": "P-1", "property": "lattice thermal conductivity", "of": {"temperature_K": 300}, "method": {"name": "the phonons' Boltzmann equation with three-phonon, four-phonon and isotope scattering, and wave-like tunnelling between branches, on forces from r²SCAN", "program": "The DFT code, phono3py 4.13 and FourPhonon 1.3, with our own scripts for the force constants", "known_error": "In our test of r²SCAN near 300 K on 44 crystals that are bonded in three dimensions, it lay typically 13% above single crystals' measured values and 50% above polycrystals', and one in ten was off by a factor of 2."}, "notes": ["The crystal is taken as perfectly ordered, and any mixing of its elements on one kind of site, as in a solid solution, would usually lower the conductivity, and greatly if their masses differ widely.", "The conductivity is a mean over directions, for the perfect lattice as it is at 0 K, whether or not that survives to this temperature.", "The force constants were fitted to the forces in 142 randomly displaced supercells, with Born charges found by perturbation theory with r²SCAN.", "The strongest bonds set the cubic forces' share, which says little of a loosely held atom.", "The carriers' medians are weighted by the heat that each mode carries, and that of the free path needn't be the product of the other two. These medians follow whichever modes still carry the heat, so more scattering can raise them.", "Branches are counted from the lowest at each wavevector.", "The phonons' mesh has 343 wavevectors, and a listed mode's share of the heat is that of all its equivalent wavevectors together. The modes nearest Γ also stand for the longer waves that the mesh misses, so their shares, and those of the lowest frequencies, depend on the mesh.", "Tunnelling between branches is in the conductivity, and is left out of the shares of the heat and of the medians. Tunnelling isn't calculated again for any figure in grains, with one isotope or without four-phonon scattering.", "The grains' walls are taken to scatter every phonon.", "Wavevectors q are in the reciprocal axes of the conventional cell.", "The remaining notes are on the crystal's structure and ground state.", "In our tests on thirteen oxides of pentavalent V, the gap in r²SCAN was from 13% narrower than the measured one to 30% wider, and more often wider."], "values": {"conductivity_W_per_m_K": 2.5, "conductivity_by_axis_W_per_m_K": {"a": 2.8, "b": 2.3, "c": 2.1}, "principal_conductivities_W_per_m_K": [2.0, 2.2, 3.2], "isotopically_pure_conductivity_W_per_m_K": 2.5, "conductivity_in_100_nm_grains_W_per_m_K": 2.1, "lattice_thermal_diffusivity_mm2_per_s": 1.0, "isochoric_heat_capacity_MJ_per_m3_K": 2.34, "heat_carriers": {"median_free_path_nm": 8.8, "median_speed_km_per_s": 2.9, "median_lifetime_ps": 2.8, "percent_of_heat_capacity_that_carries_half_the_heat": 0.98}, "frequency_below_which_heat_is_carried_cm-1": {"50%": 63, "90%": 241}, "percent_of_heat_by_frequency_cm-1": {"0 to 50": 38, "50 to 100": 32, "100 to 150": 12, "150 to 200": 5, "200 to 250": 4, "250 to 300": 2, "300 to 350": 1, "350 to 400": 1, "400 to 450": 1, "over 450": 5}, "percent_of_heat_by_branch": {"1": 26, "2": 23, "3": 14, "4": 5, "5": 3, "6": 3, "7 to 66": 25}, "modes_that_carry_the_most_heat": [{"branch": 1, "at": "q = (0, 1/7, 0)", "equivalent_wavevectors": 2, "frequency_cm-1": 19, "speed_km_per_s": 2.9, "lifetime_ps": 46, "percent_of_heat": 3.0}, {"branch": 2, "at": "q = (0, 0, 1/7)", "equivalent_wavevectors": 2, "frequency_cm-1": 30, "speed_km_per_s": 4.3, "lifetime_ps": 19, "percent_of_heat": 2.9}, {"branch": 1, "at": "q = (1/7, 0, 0)", "equivalent_wavevectors": 2, "frequency_cm-1": 25, "speed_km_per_s": 3.4, "lifetime_ps": 25, "percent_of_heat": 2.4}, {"branch": 2, "at": "q = (0, 1/7, 0)", "equivalent_wavevectors": 2, "frequency_cm-1": 21, "speed_km_per_s": 3.1, "lifetime_ps": 31, "percent_of_heat": 2.3}, {"branch": 1, "at": "q = (1/7, 0, 1/7)", "equivalent_wavevectors": 2, "frequency_cm-1": 24, "speed_km_per_s": 3.1, "lifetime_ps": 26, "percent_of_heat": 2.1}, {"branch": 1, "at": "q = (0, 0, 1/7)", "equivalent_wavevectors": 2, "frequency_cm-1": 19, "speed_km_per_s": 2.6, "lifetime_ps": 38, "percent_of_heat": 2.1}, {"branch": 3, "at": "q = (0, 1/7, 0)", "equivalent_wavevectors": 2, "frequency_cm-1": 46, "speed_km_per_s": 6.3, "lifetime_ps": 6.0, "percent_of_heat": 1.8}, {"branch": 2, "at": "q = (1/7, 0, 0)", "equivalent_wavevectors": 2, "frequency_cm-1": 27, "speed_km_per_s": 3.4, "lifetime_ps": 18, "percent_of_heat": 1.7}], "heat_capacity_weighted_anharmonic_linewidth_percent_of_frequency": 3.4, "cubic_forces_at_classical_thermal_displacements_percent_of_harmonic": 15, "four_phonon_percent_of_heat_carrying_phonons_scattering": 12, "tunnelling_percent_of_conductivity": 23}, "structure": {"cell": {"a": 6.662, "b": 6.943, "c": 7.023, "alpha": 85.81, "beta": 63.82, "gamma": 82.68}, "sites": [["Ca", "2i", 0.2361, 0.4482, 0.2375], ["Ca", "2i", 0.244, 0.841, 0.8292], ["V", "2i", 0.2246, 0.9493, 0.3447], ["V", "2i", 0.3021, 0.3334, 0.7338], ["O", "2i", 0.0384, 0.9044, 0.6299], ["O", "2i", 0.1403, 0.1807, 0.9213], ["O", "2i", 0.1555, 0.4464, 0.6037], ["O", "2i", 0.2546, 0.7862, 0.1711], ["O", "2i", 0.3643, 0.5061, 0.8604], ["O", "2i", 0.3885, 0.1295, 0.238], ["O", "2i", 0.4524, 0.8, 0.4364]], "relaxed_in": "r²SCAN", "starting_structure": "a calculated one from the Materials Project"}, "ground_state": {"method": "r²SCAN", "program": "dft", "energy_above_hull_meV_per_atom": 0, "magnetic_order": "none"}, "notes_on_the_results": {"notes": ["The direction of the lowest principal value lies 42° from b.", "The conductivity would be 12% higher without four-phonon scattering, and unchanged in the relaxation-time approximation.", "Our own correction for the longest sound waves, which phono3py's mesh samples poorly, gives 11% of the conductivity.", "A separate calculation of its harmonic spectrum, by frozen waves, found no imaginary mode at its own wavevectors."]}, "run_times": {"this_property": ["Drawing of randomly displaced supercells: 4 s on 4 vCPUs (AMD EPYC).", "r²SCAN single point, 120 runs: from 8 s (88 atoms, 4 k-points) to 30 s (110 atoms, 2×2×2 k-mesh) on 16 vCPUs (AMD EPYC), summing to 27 min.", "r²SCAN single point, 26 runs: from 16 s to 21 s (both of those: 66 atoms, 4 k-points) on 4 vCPUs (AMD EPYC), summing to 8.0 min.", "r²SCAN DFPT permittivity and Born charges with their ground state (22 atoms, 36 k-points, further k-points of its own for the field's response): 14 s on 16 vCPUs (AMD EPYC).", "phono3py and FourPhonon, phonon Boltzmann transport with three-phonon scattering and randomly sampled four-phonon processes, after a fit of force constants to given forces (22 atoms, 343 three-phonon q-points): 28 min on 16 vCPUs (Intel Xeon).", "Together these used 15 vCPU-hours."]}}